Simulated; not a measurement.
{"series": "Scattering at NiSi2(111), ending in Si that lies 0.78 Å above the next layer, of Ni, under a thin layer or a sheet", "what_changes": "the layer", "about": "These values are gathered from the members' own records, and the series may have further members that aren't given here. A pair of members is compared in the methods that have both. The methods disagree on it if two put it in opposite orders, each by more than any stated margin, and it's otherwise too close to tell if one is within that margin. Signs are counted likewise. A percentage is null where the mean size is within the margin. Agreement between methods doesn't show that they're right.", "quantities": [{"quantity": "drift_lost", "methods_and_checks": ["Plane-wave PAW DFT in the DFT code gave the probabilities with which the face reflects each Bloch state at the Fermi level of a half-infinite crystal into each other one. Boltzmann's equation then gave what that costs a current along the face, with the crystal's own band velocities and one mean free path for all states. Nothing is fitted. Structures were relaxed in r²SCAN (with rVV10 under a sheet), in cells about 1 nm wide, but for steps and ordered layers. A learned potential first relaxed any defects and roughness, and annealed or melted any cover that was laid at random, which may have ordered. All methods share those structures. Faces and their endings were chosen by their geometry, and not by their energies. drift_lost is 0 for a face that keeps every electron's velocity along it, and 1 for a diffuse one, and it passes 1 where electrons are turned back. One minus it is the specularity that gives a thick film the same resistivity under Fuchs' boundary condition on this crystal's own Fermi surface. That isn't the one that the free-electron formula would fit, nor the share that keeps its wavevector. The added resistivity times the thickness is for one such face on a film that is much thicker than the mean free path, and doesn't depend on that path. Both are means over the current's directions in the face, unless one is named. A point defect's cross-section is the rise in drift_lost over the flat bare face's, times the area for each defect. The atoms are frozen. Left out are roughness on scales beyond the cell, any conduction by surface states or by a covering layer itself, collisions while an electron lingers at the face, and a thin film's own quantised bands. This method missed its lab check. The main method differed from 14 measured rises in resistivity of thin single-crystal films, of 6 elemental metals, by a factor of 1.8 on average (all too low), with a guessed roughness or cover and the other face diffuse. In the one magnet it was over fourfold too low. It differed from 12 measured effects of covering or roughening a face by a factor of 2.0 on average, and on differences between one metal's covers did hardly better than predicting none. Nearly all of those measurements are from one laboratory. No compound has a firm check. Earlier calculations of scattering at faces missed too. For adsorbates in eight small cells, a cutoff of 570 eV, a thicker slab and a denser self-consistent mesh each moved drift_lost by at most 1.5%, four times the summed k-points by at most 3% (but one bare face's by 7%), and a deeper and finer relaxation by at most 6%. Cells 1.5 times as wide moved it by at most 3% for four rough faces and by +13% for an oxidised one, and raised four lone adsorbates' cross-sections by 0 to 23%. A smearing of 0.2 eV can itself change a face's reflections. Quantum wave packets, in tight-binding models fitted to DFT, were run on wide unrelaxed films 4 to 10 nm thick, with a lifetime of 15 fs. Their rise over the bulk's resistivity was the following multiple of this model's for the same finite film: 1.07 to 1.4 for rough Cu(111) and Cu(100), 1.4 to 1.6 for rough Rh(111), 1.6 to 2.4 for rough Mo(100), 0.8 to 0.9 for flat Cu(111), 1.2 to 1.3 for flat Rh(111), and 1.6 to 1.9 for flat Mo(100). On flat Cu(100) they gave a rise of 2 to 4%, where this model gives under 0.5%."], "members": [{"member": "flat and bare", "r²SCAN": 0.495, "PBEsol": 0.498, "LAK": 0.51}, {"member": "a sheet of graphene", "note": "To fit this cell, the sheet's lattice was turned by 10.9° from the face's shortest vector, and strained by +1.4%. A real sheet may have another angle and a longer moiré, and scatter otherwise.", "r²SCAN": 0.495, "PBEsol": 0.498, "LAK": 0.51}, {"member": "a sheet of hexagonal BN", "note": "To fit this cell, the sheet's lattice was turned by 10.9° from the face's shortest vector, and strained by -0.4%. A real sheet may have another angle and a longer moiré, and scatter otherwise.", "r²SCAN": 0.495, "PBEsol": 0.498, "LAK": 0.51}, {"member": "a thin quenched layer of Al2O3", "r²SCAN": 0.666, "PBEsol": 0.674, "LAK": 0.678}, {"member": "a thin quenched layer of Co"}, {"member": "a thin quenched layer of Ru", "note": "So thin a metal can crystallise as it cools, and its scattering then hangs on how its count of atoms fits the cell. Its two samples' drift_lost differs by 0.07.", "r²SCAN": 0.727, "PBEsol": 0.74, "LAK": 0.727}, {"member": "a thin quenched layer of Si3N4", "r²SCAN": 0.74, "PBEsol": 0.756, "LAK": 0.747}, {"member": "a thin quenched layer of SiC", "r²SCAN": 0.773, "PBEsol": 0.782, "LAK": 0.78}, {"member": "a thin quenched layer of SiO2", "r²SCAN": 0.707, "PBEsol": 0.708, "LAK": 0.723}, {"member": "a thin quenched layer of SiO2 with about 4 more O atoms on each nm²"}, {"member": "a thin quenched layer of SiOCH"}, {"member": "a thin quenched layer of Ta", "note": "So thin a metal can crystallise as it cools, and its scattering then hangs on how its count of atoms fits the cell.", "r²SCAN": 0.764, "PBEsol": 0.776, "LAK": 0.773}, {"member": "a thin quenched layer of TaN", "r²SCAN": 0.792, "PBEsol": 0.81, "LAK": 0.802}, {"member": "a thin quenched layer of TiN", "note": "So thin a layer of TiN can crystallise as it cools, and its scattering then hangs on how its count of atoms fits the cell. Sample 1 of the layer is at least partly crystalline: in its most ordered slice of 16 heavy atoms, the strongest Bragg peak off the normal is 0.91 of the way from that of random places to a lattice's. Sample 2 of the layer is at least partly crystalline: in its most ordered slice of 16 heavy atoms, the strongest Bragg peak off the normal is 0.96 of the way from that of random places to a lattice's. Its two samples' drift_lost differs by 0.06.", "r²SCAN": 0.756, "PBEsol": 0.772, "LAK": 0.762}]}]}